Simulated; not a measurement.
{"formula": "EuHP4O12", "space_group": "P-1", "property": "Bader charges", "method": {"name": "r²SCAN, with Bader's analysis of the density", "program": "our DFT code", "known_error": "In our tests on over 100 crystals, our DFT code's and VASP's mean charges of an element differed by 0.01 e in the median, and by about 0.3 e at most, in perchlorates, where our DFT code's match a calculation with all the electrons."}, "notes": ["Sites are numbered by element in the order of the structure's list, and are given only where an element's atoms differ by 0.05 e or more.", "A Bader charge is not an oxidation state: in a salt it's usually smaller, and in an alloy it also counts how the atoms share the space.", "Our own script averages the atoms' charges, and gives any maximum of the density on a bond between two like atoms of a non-metal or metalloid to those atoms.", "The remaining notes are on the crystal's structure and ground state.", "r²SCAN puts Eu's filled 4f levels too high, which narrows the gap of a compound of divalent Eu or closes it, and its volume can be 5% too small. It also binds trivalent Eu too weakly, by about 0.6 eV for each Eu atom beyond its usual error, in our test against measurement.", "Beside the open 4f shell of trivalent Ce, Eu or Yb, the gap in r²SCAN usually opens at the 4f levels, and was 4 to 8 times too narrow in our tests on five oxides.", "r²SCAN can choose the wrong magnetic order, or give one to a crystal that really has none."], "caution": "The crystal's structure or ground state is in some doubt; see the notes after the results.", "values": {"mean_charges_e": {"Eu": 2.31, "H": 0.68, "P": 3.89, "O": -1.55}, "charges_of_unlike_sites_e": {"O1": -1.53, "O2": -1.53, "O3": -1.52, "O4": -1.6, "O5": -1.6, "O6": -1.53, "O7": -1.52, "O8": -1.52, "O9": -1.53, "O10": -1.46, "O11": -1.6, "O12": -1.6}, "mean_basin_volumes_Å3": {"Eu": 15.2, "H": 1.4, "P": 2.8, "O": 16.5}}, "structure": {"cell": {"a": 7.187, "b": 8.881, "c": 8.571, "alpha": 99.23, "beta": 106.48, "gamma": 112.24}, "sites": [["Eu", "2i", 0.095, 0.2599, 0.2652], ["H", "2i", 0.4903, 0.75, 0.86], ["P", "2i", 0.0702, 0.6568, 0.3792], ["P", "2i", 0.2097, 0.8935, 0.187], ["P", "2i", 0.3859, 0.4184, 0.7131], ["P", "2i", 0.424, 0.1511, 0.8703], ["O", "2i", 0.0567, 0.7609, 0.0209], ["O", "2i", 0.096, 0.6965, 0.5617], ["O", "2i", 0.1644, 0.5497, 0.3135], ["O", "2i", 0.1621, 0.8373, 0.3437], ["O", "2i", 0.1817, 0.4288, 0.7436], ["O", "2i", 0.1932, 0.0262, 0.8012], ["O", "2i", 0.2346, 0.0699, 0.2108], ["O", "2i", 0.3194, 0.3033, 0.5403], ["O", "2i", 0.4413, 0.4025, 0.2319], ["O", "2i", 0.4462, 0.8125, 0.9383], ["O", "2i", 0.4495, 0.9056, 0.228], ["O", "2i", 0.4615, 0.3344, 0.8558]], "relaxed_in": "r²SCAN", "starting_structure": "a measured one from the Crystallography Open Database"}, "ground_state": {"method": "r²SCAN", "program": "our DFT code", "energy_above_hull_meV_per_atom": 0, "magnetic_order": "ferromagnetic", "kind_of_order_is_decided_in_this_method": false}, "notes_on_the_results": {"notes": ["The basins leave out 3% of the cell, where the density is under 0.001 electrons per bohr³.", "The remaining notes are on the crystal's structure and ground state.", "Its Eu has a moment of about 6 μB, which marks it as trivalent, or nearly so. The real trivalent ion has no moment in its ground state, since its orbital moment, which is left out here, cancels its spin. r²SCAN also puts its one empty majority-spin 4f level at or just above the Fermi level, which closes any real gap or makes it far too narrow.", "The magnetic order is undecided, since the lowest states are too close to rank with confidence."]}, "run_times": {"this_property": ["Our DFT code, r²SCAN single point with Bader charges (36 atoms, 96 k-points, spin-polarised): 3.0 min on 16 vCPUs (AMD EPYC)."]}}